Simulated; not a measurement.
{"formula": "Fe6CN", "space_group": "R-3", "property": "Bader charges", "method": {"name": "r²SCAN, with Bader's analysis of the density", "program": "our DFT code", "known_error": "In our tests on over 100 crystals, our DFT code's and VASP's mean charges of an element differed by 0.01 e in the median, and by about 0.3 e at most, in perchlorates, where our DFT code's match a calculation with all the electrons."}, "notes": ["A Bader charge is not an oxidation state: in a salt it's usually smaller, and in an alloy it also counts how the atoms share the space.", "Our own script averages the atoms' charges, and gives any maximum of the density on a bond between two like atoms of a non-metal or metalloid to those atoms.", "Electrons between the atoms, as in an electride, count as an atom's unless the density has a maximum there.", "The remaining notes are on the crystal's structure and ground state.", "r²SCAN can give a metal moments that are too large, or that the real one lacks, and can choose the wrong order."], "values": {"mean_charges_e": {"Fe": 0.47, "C": -1.34, "N": -1.47}, "mean_basin_volumes_Å3": {"Fe": 10.7, "C": 8.8, "N": 8.6}}, "structure": {"cell": {"a": 4.645, "c": 13.112}, "sites": [["Fe", "18f", 0.0012, 0.3184, 0.7503], ["C", "3a", 0, 0, 0], ["N", "3b", 0, 0, 0.5]], "relaxed_in": "r²SCAN", "starting_structure": "a calculated one from the Alexandria database"}, "ground_state": {"method": "r²SCAN", "program": "our DFT code", "energy_above_hull_meV_per_atom": 150, "magnetic_order": "ferromagnetic"}, "run_times": {"this_property": ["Our DFT code, r²SCAN single point with Bader charges (8 atoms, 1,350 k-points, spin-polarised): 38 s on 16 vCPUs (AMD EPYC)."]}}